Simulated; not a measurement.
{"fragment": "NH2", "formula": "H2N", "face": "W(110)", "about": "Part of a network of reactions for the thermal atomic layer deposition of W on itself. The slab was cut from the crystal at rev-vdW-DF2's lattice (a = 3.172 Å), and is 6.7 Å thick, with its lowest 50% of atoms held. In rev-vdW-DF2's tests of this slab with Cl, CO and an adatom, a finer k-mesh than the energies' moved an energy of adsorption by up to 0.04 eV (2.1%), a wider cell (where the site was the same) by 0.010 eV (0.5%), and more held layers by 0.02 eV (0.8%), where the percentages are of those energies' mean size.", "method": "Plane-wave PAW DFT. rev-vdW-DF2 made the structures and vibrations, from starts that learned potentials proposed, and r²SCAN+rVV10, optB88-vdW and RPBE are single points on those structures. optB88-vdW is close kin to rev-vdW-DF2, so their agreement shows little, and RPBE has no dispersion, so it binds large fragments too weakly. A star marks what is adsorbed. Each fragment is alone in its cell on a clean face, where a film that grows is crowded and rough. Energies are electronic, with no zero-point energy unless they say so. The slab is W64, with its lowest 32 atoms held, in a cell of 1.14 nm² by 22.5 Å, with a dipole correction. Its k-mesh is 3×3 for structures and 3×3 for energies, which are extrapolated from a Gaussian smearing of 0.2 eV. Each energy had a search for lower electronic states. rev-vdW-DF2's also tested for a magnet, and the other methods have spin only where it found one. Free molecules and solids were relaxed in rev-vdW-DF2 too, in cells and meshes of their own, and each method has one cutoff for them and the slab. Atoms count as bonded within 1.22 times the sum of their covalent radii plus 0.1 Å, and hollows of different stacking aren't told apart. Wavenumbers are with the slab held still, so by the reduced mass the stretch of a bond to one of its atoms is too low, by up to about half where that atom is much the lighter.", "search": "The learned potential PET-MAD relaxed 32 starts, which were made by docking it at random sites. It then tried 16 changes to the lowest. Another learned potential relaxed 96 more starts. DFT relaxed 2 of the proposed structures.", "known_errors": ["Against 9 binding energies of H, O and small molecules on Ru, Rh and Ir, derived from measurements, the mean absolute error was 0.33 eV (29% of the mean size) in rev-vdW-DF2, 0.49 (43%) in r²SCAN+rVV10, 0.33 (29%) in optB88-vdW and 0.29 (25%) in RPBE. In rev-vdW-DF2, all of them were too strong. RPBE's error is mostly that of NH₃ and two alkanes, which it binds too weakly or not at all. In rev-vdW-DF2, 7 differences between them of over 0.2 eV (0.61 on average) were 25% off, and 100% had the right sign. So rev-vdW-DF2 missed our pass mark (0.2 eV and 25%, with differences under 50% off and 85% right in sign). Trends between faces are barely tested. No measured case had a halogen, a precursor or a large ligand, or was on Mo or a compound.", "A random 75 early fragments were searched again, about three times as hard and from another seed. In rev-vdW-DF2 that found a state over 0.1 eV lower (3% of a mean formation energy) in 6 of them, by at most 0.8 eV. The larger ones among them had had about 50 to 65 starts on PET-MAD, where later ones have 112."], "formation_energy_eV": {"reaction": "NH3(g) → NH2* + 0.5 H2(g)", "rev-vdW-DF2": -1.36, "r²SCAN+rVV10": -1.45, "optB88-vdW": -1.36, "RPBE": -0.85, "range": "0.60 eV, 48% of their mean size (0.09 eV without RPBE)", "signs": "agree"}, "in_rev-vdW-DF2": {"bonded": "N to 2 W", "bonds_to_the_slab_Å": {"N1–W(s)": [2.17, 2.17]}, "own_bonds_Å": {"N1–H2": 1.02, "N1–H3": 1.02}, "bader_charge_e": -0.51, "bader_charges_e": {"N1": -1.23, "H2": 0.36, "H3": 0.36}, "work_function_eV": {"clean": 5.02, "with_it": 4.66}, "d_band_centre_of_the_bonded_atoms_when_clean_eV": 0.0, "largest_move_of_a_slab_atom_Å": 0.09, "wavenumbers_cm-1": "169 301 490 655 690 732 1503 3324 3404", "poses_and_their_eV_above_it_on_the_structures_mesh": [["N to 2 W", 0.0], ["N to 1 W", 0.57]], "structure_Å": "N1 0.00 0.00 1.77; H2 0.07 -0.83 2.37; H3 -0.07 0.83 2.37; W(s) 1.38 -0.02 0.09; W(s) -1.38 0.02 0.09"}, "run_times": ["a search for a fragment's poses with the learned potential PET-MAD (67 atoms): 42 s on 16 vCPUs (Intel Xeon).", "relaxations with a learned potential, and not DFT (67 atoms): 8 s on one shared H100.", "rev-vdW-DF2 relaxation of a slab, 3 runs (64 to 67 atoms): 78 to 205 s each on 16 vCPUs (AMD EPYC, Intel Xeon).", "rev-vdW-DF2 single point on a slab, with a search for lower electronic states, 3 runs (64 to 67 atoms): 35 to 936 s each on 16 vCPUs (AMD EPYC, Intel Xeon).", "r²SCAN+rVV10 single point on a slab, with a search for lower electronic states, 2 runs (64 to 67 atoms): 196 to 458 s each on 16 vCPUs (Intel Xeon).", "optB88-vdW single point on a slab, with a search for lower electronic states, 2 runs (64 to 67 atoms): 75 to 128 s each on 16 vCPUs (AMD EPYC).", "RPBE single point on a slab, with a search for lower electronic states, 2 runs (64 to 67 atoms): 36 to 45 s each on 16 vCPUs (AMD EPYC).", "rev-vdW-DF2 force constants of an adsorbate by finite differences in the DFT code (67 atoms): 383 s on 16 vCPUs (AMD EPYC)."]}